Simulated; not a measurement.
{"formula": "K5NaCe2(SO4)6", "space_group": "C2/m", "property": "surface energy and band edges", "of": {"face": "(0 1 0)", "termination": "2 O, with 2 O at 0.99 Å and 2 S at 1.25 Å beneath it as cut"}, "method": {"name": "r²SCAN+U (U = 1 eV on Ce) on a slab", "program": "dft"}, "notes": ["The cut breaks 12.0 K–O (2.79 to 3.13 Å) and 6.0 Ce–O (2.48 to 2.50 Å) bonds per nm², for the two new faces together.", "The slab is bare and stoichiometric. A learned potential (PET-OMat) chose its cut and starting positions, from which r²SCAN+U relaxed it.", "The remaining notes are on the crystal's structure and ground state.", "In our tests on UO₂, CeO₂ and CeF₃, the gap in r²SCAN+U was about 1 to 3 eV too narrow (against the measured gaps in Chen and Kaltsoyannis, J. Phys. Chem. C 126, 11426, 2022; Lukens et al., Chemical Science, 2023; and Itoh et al., Journal of Luminescence, 2009).", "r²SCAN+U can choose the wrong magnetic order, or give one to a crystal that really has none."], "caution": "Some of these results are doubtful; see the notes after them.", "values": {"surface_energy_J_per_m2": null, "ionisation_energy_eV": null, "electron_affinity_eV": null}, "structure": {"cell": {"a": 9.212, "b": 16.353, "c": 7.726, "beta": 110.73}, "sites": [["K", "2a", 0, 0, 0], ["K", "8j", 0.2235, 0.3441, 0.6189], ["Na", "2c", 0, 0, 0.5], ["Ce", "4g", 0, 0.3571, 0], ["S", "4i", 0.4032, 0, 0.6928], ["S", "8j", 0.1256, 0.1649, 0.8167], ["O", "4i", 0.2687, 0, 0.5214], ["O", "4i", 0.3569, 0, 0.8599], ["O", "8j", -0.0011, 0.4253, 0.7061], ["O", "8j", 0.0174, 0.1, 0.7208], ["O", "8j", 0.0357, 0.2412, 0.8095], ["O", "8j", 0.2143, 0.1407, 0.011], ["O", "8j", 0.2435, 0.1805, 0.7291]], "relaxed_in": "r²SCAN+U (U = 1 eV on Ce)", "starting_structure": "a measured one from the Crystallography Open Database", "slab": {"atoms": 76, "thickness_A": 16.4, "surface_cell": {"a": 7.73, "b": 9.21, "gamma": 110.7}}}, "ground_state": {"method": "r²SCAN+U", "program": "dft", "energy_above_hull_meV_per_atom": 0, "magnetic_order": "ferromagnetic", "kind_of_order_is_decided_in_this_method": false}, "notes_on_the_results": {"notes": ["More than 3.5 Å below the face, neighbouring atoms move 0.5 Å against each other as the slab relaxes, so it may no longer be a piece of this crystal. So its figures are unreliable, and none is given as a value.", "In the slab, the orbitals that have a U started from the crystal's own filling. The free atoms were slightly shaken. Some or all of the outer Ce ions ended in another filling than the crystal's. The outer ions' other fillings weren't searched, and one may lie lower.", "The remaining notes are on the crystal's structure and ground state.", "The magnetic order is undecided, since the lowest states are too close to rank with confidence.", "An order of the f orbitals shifts atoms by up to 0.01 Å, which is averaged out in the structure that is given."], "on_the_method": {"known_error": "None applies, since it gives no value."}}, "run_times": {"this_property": ["The learned potential PET-OMat, first guess at the structure, which DFT may not use (38 atoms): 20 s on 4 vCPUs (AMD EPYC).", "The learned potential PET-OMat, screening and relaxations of candidate slabs, 4 runs: from 2.4 min (at most 96 atoms, 1 face) to 14 min (at most 200 atoms, 8 faces) on 16 vCPUs (AMD EPYC), summing to 25 min.", "r²SCAN+U single point, with its SCF unconverged (228 atoms, 4 k-points, spin-polarised, cell with vacuum): 1.7 h on 32 vCPUs (Intel Xeon).", "r²SCAN+U single point, with its SCF unconverged, 2 runs (114 atoms, 9 k-points, spin-polarised, cell with vacuum): 54 to 80 min each on 16 vCPUs (Intel Xeon).", "r²SCAN+U single point, out of memory, 2 runs (228 atoms, 4 k-points, spin-polarised, cell with vacuum): 31 to 60 s each on 32 vCPUs.", "r²SCAN+U relaxation in a fixed cell, 2 runs (spin-polarised): 13 min (38 atoms, 3×3×3 k-mesh, 8 steps) and 68 min (76 atoms, 6 k-points, cell with vacuum, 14 steps) on 16 vCPUs (Intel Xeon).", "r²SCAN+U single point, 3 runs (spin-polarised): from 50 s (38 atoms, 36 k-points) to 4.7 min (76 atoms, 9 k-points, cell with vacuum) on 16 vCPUs, summing to 7.2 min.", "r²SCAN+U single point (114 atoms, 9 k-points, spin-polarised, cell with vacuum): 2.9 h on 32 vCPUs (Intel Xeon).", "r²SCAN+U single point, unfinished, 2 runs (114 atoms, spin-polarised, cell with vacuum): 17 s (36 k-points) and 5.0 h (9 k-points) on 32 vCPUs (Intel Xeon).", "r²SCAN+U single point with band energies (38 atoms, 20 k-points, bands at 1 k-point, spin-polarised): 46 s on 16 vCPUs (AMD EPYC).", "HSE06 single point with band energies (38 atoms, 20 k-points, bands at 4 k-points, spin-polarised): 22 min on 32 vCPUs (Intel Xeon).", "Together these used 386 vCPU-hours.", "These runs were for 4 cuts of its faces together."]}}